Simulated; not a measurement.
{"formula": "GaAsO3", "space_group": "R3m", "property": "effective masses", "method": {"name": "r²SCAN without spin–orbit coupling or phonons, as the bare bands' conductivity masses, averaged over each edge's carriers at 300 K", "program": "The DFT code and BoltzTraP2 26.3.1", "known_error": "In our tests against HSE06 with spin–orbit coupling, r²SCAN's mean masses were 8% off for the electrons of 12 semiconductors and 13% off for the holes of nine, which were mostly too light."}, "notes": ["A carrier's mass is the harmonic mean over directions.", "The distance to the next band is the least at one k-point, among the states within 0.1 eV of the edge.", "Coordinates of k are in the reciprocal axes of the conventional cell.", "The remaining notes are on the crystal's structure and ground state.", "The gap in r²SCAN is typically 20 to 30% too narrow, by our tests."], "caution": "Some of these results are doubtful; see the notes after them.", "structure": {"cell": {"a": 5.452, "c": 7.257}, "sites": [["Ga", "3a", 0, 0, 0], ["As", "3a", 0, 0, 0.3761], ["O", "9b", 0.1811, 0.8189, 0.8904]], "relaxed_in": "r²SCAN", "starting_structure": "a calculated one from the Open Quantum Materials Database"}, "values": {"electron_mass_mₑ": 0.38, "electron_masses_by_direction_mₑ": {"in the ab plane": 0.37, "along c": 0.4}, "electron_density_of_states_mass_mₑ": 0.38, "effective_density_of_conduction_states_at_300_K_per_cm3": 5.8e+18, "conduction_bottom_at": "Γ", "distance_to_the_next_conduction_band_eV": 2.05, "hole_mass_mₑ": 1.8, "hole_masses_by_direction_mₑ": {"in the ab plane": 1.5, "along c": 3.5}, "hole_density_of_states_mass_mₑ": 1.9, "effective_density_of_valence_states_at_300_K_per_cm3": 6.5e+19, "valence_top_at": "zone-boundary point k = (0, 0, 1.5)", "distance_to_the_next_valence_band_eV": 0.94}, "ground_state": {"method": "r²SCAN", "program": "dft", "energy_above_hull_meV_per_atom": 86, "magnetic_order": "none"}, "notes_on_the_results": {"notes": ["HSE06 puts the valence top near k = (0.33, 0.33, 0), so the holes' masses may differ from these."]}, "run_times": {"this_property": ["r²SCAN single point with band energies, 6 runs (5 atoms, 175 k-points): from 4 s (bands at 31 k-points) to 15 s (bands at 320 k-points) on 4 vCPUs (AMD EPYC), summing to 50 s.", "BoltzTraP2, band interpolation and Boltzmann transport (5 atoms, 3 bands, 479 irreducible k-points): 51 s on 4 vCPUs (AMD EPYC).", "Together these used 6.7 vCPU-minutes."]}}